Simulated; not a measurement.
{"formula": "Tl2Ag2NpS4", "space_group": "C2/m", "property": "band gap", "method": {"name": "HSE06, without phonons or spin–orbit coupling", "program": "dft", "known_error": "We have no test on such magnets, and in our tests on four magnetic dioxides of actinides HSE06 missed the measured gap by 0.3 eV on average."}, "notes": ["The least direct gap is taken within one spin.", "HSE06 with spin–orbit coupling isn't set up here for magnets.", "Spin–orbit coupling, which is left out, splits a partly filled f shell, and may change this gap markedly.", "Coordinates of k are in the reciprocal axes of the conventional cell.", "The remaining notes are on the crystal's structure and ground state.", "A partly filled 5f shell has several states in r²SCAN, and a calculation can end in one that is up to 0.1 eV per atom above the lowest, with another gap and another ranking of the magnetic orders.", "The ground state's moments on neptunium are the spins alone, without the orbital moments that spin–orbit coupling brings. The real moments on neptunium, and their order, may be quite different, or they may vanish.", "r²SCAN puts the filled 5f levels of neptunium too high and the empty ones too low, so the real gap may be much wider than r²SCAN's.", "r²SCAN can choose the wrong magnetic order, or give one to a crystal that really has none."], "values": {"band_gap_eV": 1.68, "gap_type": "indirect", "valence_top_at": "Γ", "conduction_bottom_at": "zone-boundary point k = (0.5, 0.5, −0.5)", "least_direct_gap_eV": 2.05, "least_direct_gap_at": "zone-boundary point k = (0, 0, 0.5)", "band_gap_with_spin_orbit_eV": null}, "structure": {"cell": {"a": 15.039, "b": 4.112, "c": 7.675, "beta": 111.72}, "sites": [["Tl", "4i", 0.1391, 0, 0.5671], ["Ag", "4i", 0.3207, 0, 0.0262], ["Np", "2a", 0, 0, 0], ["S", "4i", 0.1931, 0, 0.1921], ["S", "4i", 0.4941, 0, 0.2337]], "relaxed_in": "r²SCAN", "starting_structure": "a calculated one from the Alexandria database"}, "ground_state": {"method": "r²SCAN", "program": "dft", "energy_above_hull_meV_per_atom": 3, "band_gap_eV": 0.76, "band_gap_with_spin_orbit_eV": 0.62, "magnetic_order": "ferromagnetic", "kind_of_order_is_decided_in_this_method": false}, "notes_on_the_results": {"notes": ["Both edges belong to the majority spin.", "The remaining notes are on the crystal's structure and ground state.", "A run with spin–orbit coupling can settle in several states, so it was started both afresh and from the saved density of a run without the coupling. The start from the density gives the values with the coupling, since it ended 109 meV per Np atom below the fresh start, which had a gap of 0.54 eV. These starts can't rule out a still lower state. Each run that read the density was on the DFT code, and its time includes a repeat of the run that saved it."]}, "run_times": {"this_property": ["HSE06 single point with band energies, with its SCF unconverged (9 atoms, 36 k-points, bands at 6 k-points, spin-polarised): 23 s on 16 vCPUs (AMD EPYC).", "HSE06 single point with band energies, 2 runs (9 atoms, 36 k-points, bands at 6 k-points, spin-polarised): 3.3 to 8.6 min each on 16 vCPUs.", "PBEsol+U single point, 2 runs (9 atoms, 12 k-points, spin-polarised): 7 to 28 s each on 4 vCPUs.", "PBEsol+U search for the lowest filling of the orbitals (9 atoms, 12 k-points, spin-polarised, light settings): 1.9 min on 4 vCPUs (Intel Xeon).", "Together these used 3.4 vCPU-hours."]}}